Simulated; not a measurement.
{"formula": "Hg3OCl2", "space_group": "P-1", "property": "orbital make-up of the electronic states", "method": {"name": "r²SCAN+rVV10, with Löwdin's projections of the states", "program": "our DFT code", "known_error": "In our tests on 61 crystals, our DFT code and VASP agreed within 0.05 eV on a centre and 1 point on a share nine times in ten, but another choice of orbitals often changes a share by 10 to 60% of itself, and typically moves a centre by 0.1 eV, or by 0.3 for an early metal's d and 0.7 for a metal's p."}, "notes": ["Our DFT code projects the states on free atoms' orbitals, made orthogonal by Löwdin's method, and our own script averages over energy, so counts and shares are approximate.", "A shell's centre is the mean energy of the middle 80% of its filled states, over all its element's atoms, and its marks are the means around their 10% and 90% points. Its count includes its share of the bonds, so a formally empty shell has one too.", "What a shell has below the lowest energy that is counted, as in the 2s bands of N, O and F, is left out, so its count can be short.", "Energies are from the valence-band top, and states are counted down to −12 eV, or −17 for Hg 5d. A shell may have gaps between its marks, so its centre is a mean and needn't be a level. Weight in a distant band can pull a mark far out, and the centre too.", "The shares of the highest filled and the lowest empty state are means over any states that are degenerate with them. Those within 0.3 eV can differ, since a flatter band nearby can outweigh that state.", "These states are calculated without spin–orbit coupling, which would split Hg 5d.", "The remaining notes are on the crystal's structure and ground state.", "The gap in r²SCAN+rVV10 is typically 20 to 30% too narrow, by our tests."], "caution": "Some of these results are doubtful; see the notes after them.", "values": {"filled_shells": {"Hg 5d": {"electrons_per_atom": 9.9, "centre_eV": -5.6, "lower_mark_eV": -6.8, "upper_mark_eV": -4.1}, "O 2p": {"electrons_per_atom": 5.2, "centre_eV": -2.56, "lower_mark_eV": -6.8, "upper_mark_eV": -0.5}, "Cl 3p": {"electrons_per_atom": 5.6, "centre_eV": -2.33, "lower_mark_eV": -4.9, "upper_mark_eV": -1.1}}, "shares_within_0.3_eV_of_the_valence_band_top_percent": {"O 2p": 40, "Cl 3p": 14, "Hg 5d": 6, "the rest": 41}, "shares_within_0.3_eV_of_the_conduction_band_bottom_percent": {"Cl 3p": 18, "Hg 5d": 7, "O 2p": 6, "the rest": 69}, "shares_of_the_highest_filled_state_percent": {"O 2p": 38, "Cl 3p": 14, "Hg 5d": 5, "the rest": 43}, "shares_of_the_lowest_empty_state_percent": {"Cl 3p": 18, "Hg 5d": 8, "O 2p": 4, "the rest": 69}}, "structure": {"cell": {"a": 5.92, "b": 6.539, "c": 8.798, "alpha": 73, "beta": 86.92, "gamma": 69.63}, "sites": [["Hg", "2i", 0.2141, 0.1089, 0.1342], ["Hg", "2i", 0.2449, 0.7172, 0.8746], ["Hg", "2i", 0.2649, 0.536, 0.3216], ["O", "2i", 0.3755, 0.3966, 0.1449], ["Cl", "2i", 0.1369, 0.7191, 0.5137], ["Cl", "2i", 0.3723, 0.1842, 0.8013]], "relaxed_in": "r²SCAN+rVV10", "starting_structure": "a calculated one from the Alexandria database"}, "ground_state": {"method": "r²SCAN+rVV10", "program": "our DFT code", "energy_above_hull_meV_per_atom": 65, "magnetic_order": "none"}, "notes_on_the_results": {"notes": ["The rest of the states lies in shells that aren't named, such as most elements' outer s, or in no orbital, as between the atoms. At the valence-band top and conduction-band bottom it is so large that the named shells are a poor description. Most metals' empty p shells aren't projected on, so their neighbours' counts and shares take in part of that weight."]}, "run_times": {"this_property": ["Our DFT code, r²SCAN+rVV10 single point with density of states (12 atoms, 75 k-points, 700-point k-mesh for the density of states): 78 s on 16 vCPUs (Intel Xeon)."]}}